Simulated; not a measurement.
{"formula": "C32H24Cl2Cu2N4O6", "space_group": "P-1", "property": "magnetic ground state among collinear orders", "method": {"name": "r²SCAN+rVV10", "program": "dft", "known_error": "On insulators without a U in our tests, it told rightly whether a magnet has a net moment or is an antiferromagnet in 124 of 135, missed measured ordered moments by 0.4 μB on average, and gave an order to 9 of 22 that really have none. Its competing phases and elements may have used any of our builds. Put on one zero, their energies agreed within 0.13 meV per atom in nine of ten, but about one magnetic run in fifty ended in another state."}, "notes": ["The formula unit of a net moment is CuC₁₆O₃N₂H₁₂Cl.", "The moments are spins alone, and a site's is that within a sphere whose radius is about 0.4 of its atom's shortest bond.", "A label such as N1 counts that element's sites, in the structure's order.", "r²SCAN binds monovalent Cu in oxides too weakly against divalent Cu and the metal, by about 0.1 eV for each Cu atom in our test against measurement. So it makes Cu₂O unstable against CuO and Cu, though the real one is stable. r²SCAN binds monovalent Cu in halides too weakly against divalent Cu and the metal, by 0.3 to 0.5 eV for each Cu atom in our tests against measurement. So it makes the real CuCl, CuBr and CuI unstable, and halides with less Cu too stable.", "Without a U, the gap in r²SCAN+rVV10 of a compound with moments on an open d shell can be several times too narrow."], "caution": "Some of these results are doubtful; see the notes after them.", "values": {"magnetic_order": "ferromagnetic", "kind_of_order_is_decided_in_this_method": false, "net_moment_μB_per_formula_unit": 1.0, "magnetisation_T": 0.033, "site_moments_μB": {"N1": 0.05, "N2": 0.06, "Cu": 0.68, "O2": 0.06}, "list_of_orders": [{"order": "spins opposed in none of the Cu–Cu pairs at 5.01 Å, none at 5.50 Å, none at 7.33 Å and all at 8.59 Å", "energy_meV_per_magnetic_atom": -0.1}, {"order": "spins opposed in none of the Cu–Cu pairs at 5.01 Å, none at 5.50 Å, all at 7.33 Å and none at 8.59 Å", "energy_meV_per_magnetic_atom": 0.0}, {"order": "spins opposed in none of the Cu–Cu pairs at 5.01 Å, none at 5.50 Å, all at 7.33 Å and all at 8.59 Å", "energy_meV_per_magnetic_atom": 0.0}, {"order": "spins opposed in all of the Cu–Cu pairs at 5.01 Å, all at 5.50 Å, all at 7.33 Å and all at 8.59 Å", "energy_meV_per_magnetic_atom": 0.0}, {"order": "parallel spins", "energy_meV_per_magnetic_atom": 0}]}, "structure": {"cell": {"a": 8.587, "b": 9.646, "c": 10.27, "alpha": 61.73, "beta": 69.23, "gamma": 77.85}, "sites": [["N", "2i", 0.1833, 0.2234, 0.2069], ["N", "2i", 0.2919, 0.3581, 0.3278], ["H", "2i", -0.0121, 0.1492, 0.1908], ["H", "2i", 0.0122, 0.3124, 0.6389], ["H", "2i", 0.1273, 0.772, 0.367], ["H", "2i", 0.1607, 0.0911, 0.9665], ["H", "2i", 0.1857, 0.6508, 1.0057], ["H", "2i", 0.2019, 0.0089, 0.6446], ["H", "2i", 0.2435, 0.469, 0.4685], ["H", "2i", 0.2501, 0.5271, 0.818], ["H", "2i", 0.2875, 0.7786, 0.1156], ["H", "2i", 0.4048, 0.1367, 0.6689], ["H", "2i", 0.468, 0.1335, 0.8647], ["H", "2i", 0.4656, 0.4482, 0.6266], ["Cu", "2i", 0.0667, 0.2831, 0.3822], ["C", "2i", 0.1205, 0.1665, 0.1424], ["C", "2i", 0.2193, 0.1325, 0.0183], ["C", "2i", 0.2633, 0.8478, 0.4738], ["C", "2i", 0.3149, 0.6821, 0.9597], ["C", "2i", 0.3329, 0.003, 0.5833], ["C", "2i", 0.3383, 0.4391, 0.381], ["C", "2i", 0.348, 0.2486, 0.1518], ["C", "2i", 0.3711, 0.7522, 0.0216], ["C", "2i", 0.3782, 0.559, 0.7793], ["C", "2i", 0.3877, 0.1554, 0.9625], ["C", "2i", 0.3856, 0.9272, 0.4868], ["C", "2i", 0.4062, 0.3217, 0.2167], ["C", "2i", 0.4255, 0.6407, 0.8405], ["C", "2i", 0.4463, 0.0751, 0.5965], ["C", "2i", 0.4575, 0.2139, 0.0306], ["C", "2i", 0.4973, 0.5171, 0.6708], ["O", "2i", 0.0045, 0.7633, 0.3937], ["O", "2i", 0.1225, 0.8268, 0.5783], ["O", "2i", 0.3039, 0.8084, 0.3658], ["Cl", "2i", 0.0557, 0.4447, 0.7298]], "relaxed_in": "r²SCAN+rVV10", "starting_structure": "a measured one from the Crystallography Open Database"}, "ground_state": {"method": "r²SCAN+rVV10", "program": "dft", "energy_above_hull_meV_per_atom": 198}, "notes_on_the_results": {"notes": ["By their coarse meshes of k-points, the list's energies can be several meV off.", "The lowest orders that were compared lie within 1 meV per magnetic atom of each other, so in this method the crystal would order only below about 10 K, if at all, unless other pairs of spins couple more strongly.", "Its volume ends 5% smaller than in the measured structure from which it began. The calculation leaves out thermal and zero-point expansion.", "The magnetic order is undecided, since the lowest states are too close to rank with confidence. One of them has opposed spins and no net moment, and the values are for another.", "This is the lowest state found from 17 collinear starts. The list's distances and energies, per Cu, are from rougher runs with fewer k-points, on the structure relaxed from parallel spins. The differences below zero are too small for those runs to tell, and the lowest had no final run. The gap depends on the order: in r²SCAN+rVV10 and on the same k-points, another state, with opposed spins and no net moment, has a gap that is 0.05 eV wider. The list leaves out further states, from 0.0 up."]}}